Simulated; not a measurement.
{"formula": "Mn2FeAl3", "space_group": "P4/mmm", "property": "relaxed structure and formation energy", "method": {"name": "r²SCAN", "program": "dft", "known_error": "On magnetic metals in our tests, it missed measured formation enthalpies by 0.08 eV per atom and volumes by 2% on average. Its competing phases and elements may have used one too. Put on one zero, their energies agreed within 0.13 meV per atom in nine of ten, but about one magnetic run in fifty ended in another state."}, "notes": ["A learned potential took the relaxation's first steps, and DFT finished it. No distortion of lower symmetry was looked for, except any that an order of spins or orbitals brings, so the crystal may be unstable against one.", "The hull is built from a list of measured and predicted phases of these elements, in the same method. Most of those were relaxed by a learned potential and then loosely by DFT, which in a few left the potential's cell as it was.", "In our tests the cohesive energies of 22 transition metals missed by 0.4 eV per atom on average, and a compound carries its elements' errors in proportion.", "The states at the Fermi level are averaged over about 0.1 eV.", "A label such as Al1 counts that element's sites, in the structure's order.", "The formation energy is relative to antiferromagnetic δ-Mn (lower in r²SCAN than its usual form), ferromagnetic bcc Fe and fcc Al.", "Our list of phases has no other structure of this formula, so none was compared.", "r²SCAN puts the magnetic metals Cr, Fe and Co too low in energy beside many of their compounds, so one that has been made can seem unstable, most of all where that element is among its competing phases. In our tests, the formation energies of CoSb, Co₂P, Zr₂Co, HfCo₂, FeGe, FeSi and Cr₃Si lay about 0.1 to 0.2 eV per atom above measured ones, but those of Pt's alloys with Cr or Fe (CrPt₃, FePt, FePt₃ and Fe₃Pt) lay about as far below.", "r²SCAN can give a metal moments that are too large, or that the real one lacks, and can choose the wrong order."], "values": {"formation_energy_eV_per_atom": -0.285, "energy_above_hull_meV_per_atom": 17, "cohesive_energy_eV_per_atom": 3.93, "band_gap_eV": 0.0, "states_at_fermi_level_per_eV_per_atom": 0.48, "unenhanced_sommerfeld_coefficient_mJ_per_K2_per_mol_of_atoms": 1.13, "density_g_per_cm3": 5.15, "volume_Å3_per_atom": 13.26, "magnetic_order": "ferrimagnetic", "kind_of_order_is_decided_in_this_method": true, "net_moment_μB_per_formula_unit": 2.98, "dimensions_of_bonding": 3, "is_polar": false, "nearest_neighbours_Å": {"Fe–Al": 2.62, "Mn–Al": 2.63}, "neighbours": {"Mn": "8 Al (4 at 2.63 and 4 at 2.64 Å) and 4 Mn at 2.72 Å [cuboctahedron]", "Fe": "8 Al at 2.62 Å and 4 Fe at 2.72 Å [cuboctahedron]", "Al1": "8 Mn at 2.64 Å and 4 Al at 2.72 Å [cuboctahedron]", "Al2": "4 Fe at 2.62 Å, 4 Mn at 2.63 Å and 4 Al at 2.72 Å [cuboctahedron]"}, "shortest_distances_of_other_pairs_Å": {"Mn–Fe": 3.58}, "lowest_mixture_of_other_formulas": [{"formula": "MnFeAl2", "space_group": "I4/mmm", "share_of_atoms": 0.667, "formation_energy_eV_per_atom": -0.291, "structure_is_from": "our own calculations"}, {"formula": "MnAl", "space_group": "P4/mmm", "share_of_atoms": 0.333, "formation_energy_eV_per_atom": -0.324, "structure_is_from": "the Materials Project"}], "energy_above_that_mixture_meV_per_atom": 17}, "structure": {"cell": {"a": 2.717, "c": 10.779}, "sites": [["Mn", "2g", 0, 0, 0.3319], ["Fe", "1a", 0, 0, 0], ["Al", "1d", 0.5, 0.5, 0.5], ["Al", "2h", 0.5, 0.5, 0.1657]], "relaxed_in": "r²SCAN", "before_relaxation": {"source": "a calculated one from the Alexandria database", "space_group": "P4/mmm", "cell": {"a": 2.826, "c": 9.563}, "sites": [["Mn", "2g", 0, 0, 0.3249], ["Fe", "1a", 0, 0, 0], ["Al", "1d", 0.5, 0.5, 0.5], ["Al", "2h", 0.5, 0.5, 0.1494]]}}, "run_times": {"relaxation_and_ground_state": ["The learned potential PET-OMat, first guess at the structure, which DFT may not use (6 atoms): 11 s on 4 vCPUs (Intel Xeon).", "r²SCAN single point, 34 runs (spin-polarised): from 4 s (6 atoms, 576 k-points, light settings) to 30 s (12 atoms, 288 k-points, light settings) on 4 vCPUs, summing to 6.6 min.", "r²SCAN relaxation, 11 runs (spin-polarised): from 12 s (6 atoms, 486 k-points, 6 steps) to 59 s (12 atoms, 264 k-points, 13 steps) on 4 vCPUs, summing to 5.5 min.", "r²SCAN relaxation (12 atoms, 242 k-points, spin-polarised, 3 steps): 3 s on one H100 GPU.", "r²SCAN single point, 5 runs (spin-polarised, light settings): from 18 s (12 atoms, 288 k-points) to 3.0 min (12 atoms, 300 k-points) on 4 vCPUs, summing to 6.1 min.", "r²SCAN single point with band energies (6 atoms, 1,176 k-points, bands at 255 k-points, spin-polarised): 52 s on 4 vCPUs (Intel Xeon Platinum 8259CL).", "Together these used 77 vCPU-minutes and 3 s of an H100."]}}